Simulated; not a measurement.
{"formula": "Ge4SiS6", "space_group": "Cc", "property": "one free layer's structure and bands, and the energy to peel it off the crystal", "method": {"name": "r²SCAN+rVV10", "program": "dft", "known_error": "In our tests its exfoliation energies lay within the wide scatter of measurements for three crystals and 35% under the one measurement for a fourth, the gaps of 11 monolayers were on average a fifth narrower than tunnelling spectra give on a substrate (which itself narrows them), and the ionisation energies of three dichalcogenides were within 0.15 eV of the usual values on a substrate, so that with the narrow gaps their affinities came out 0.4 to 0.6 eV too large, while wide-gap BN's ionisation energy was 1.5 eV too small."}, "notes": ["Energies are for each Å² that the layer has in the crystal.", "A layer's two faces differ, and the crystal's layers all point one way, so the free layer's energy includes that of the field across it, which the crystal lacks.", "The layer is polar, so its ionisation energies and affinities are for its lower face and then its upper one, by the heights in its structure.", "The layer's values leave out spin–orbit coupling.", "The layer was relaxed with about 14 Å of vacuum between its images, keeping its symmetry, and wasn't tested for distortions or unstable vibrations. Its cell is converged to about 0.3% by its stress, with any steps made between relaxations in fixed cells.", "The space group and the ground state are the bulk crystal's, as are the sizes of the errors in the later notes, though their warnings about the method hold for the layer too.", "The remaining notes are on the crystal's structure and ground state.", "The gap in r²SCAN+rVV10 is typically 20 to 30% too narrow, by our tests."], "caution": "Some of these results are doubtful; see the notes after them.", "structure": {"free_layer": {"layer_group_in_its_standard_setting": "pb11", "cell": {"a": 6.645, "b": 11.623, "gamma": 90.0}, "columns": ["element", "x", "y", "height_Å"], "atoms": [["Ge", 0.2439, 0.248, -2.377], ["Ge", 0.7561, 0.748, -2.377], ["Ge", 0.416, 0.9644, -0.639], ["Ge", 0.584, 0.4644, -0.639], ["Ge", 0.1077, 0.0156, 0.923], ["Ge", 0.8923, 0.5156, 0.923], ["Ge", 0.428, 0.2899, 1.803], ["Ge", 0.572, 0.7899, 1.803], ["Si", 0.2568, 0.6892, -1.108], ["Si", 0.7432, 0.1892, -1.108], ["S", 0.48, 0.596, -2.3], ["S", 0.52, 0.096, -2.3], ["S", 0.2346, 0.8474, -2.119], ["S", 0.7654, 0.3474, -2.119], ["S", 0.0294, 0.1049, -1.394], ["S", 0.9706, 0.6049, -1.394], ["S", 0.2974, 0.3553, -0.373], ["S", 0.7026, 0.8553, -0.373], ["S", 0.3132, 0.666, 0.917], ["S", 0.6868, 0.166, 0.917], ["S", 0.2048, 0.1494, 2.377], ["S", 0.7952, 0.6494, 2.377]], "relaxed_in": "r²SCAN+rVV10"}, "bulk_crystal": {"cell": {"a": 13.762, "b": 6.585, "c": 12.298, "beta": 110.94}, "sites": [["Ge", "4a", 0, 0.0534, 0], ["Ge", "4a", 0.0424, 0.3742, 0.2851], ["Ge", "4a", 0.2261, 0.2797, 0.7194], ["Ge", "4a", 0.3701, 0.0943, 0.0613], ["Si", "4a", 0.3175, 0.2331, 0.2897], ["S", "4a", 0.0644, 0.2469, 0.4642], ["S", "4a", 0.2306, 0.2474, 0.11], ["S", "4a", 0.2505, 0.0004, 0.8622], ["S", "4a", 0.3068, 0.4968, 0.3863], ["S", "4a", 0.3717, 0.2288, 0.6609], ["S", "4a", 0.4812, 0.2301, 0.3225]], "relaxed_in": "r²SCAN+rVV10", "starting_structure": "a calculated one from the Alexandria database"}}, "values": {"exfoliation_energy_meV_per_Å2": null, "exfoliation_energy_without_relaxing_the_layer_meV_per_Å2": 19.2, "layer_band_gap_eV": null, "layer_spacing_in_the_crystal_Å": 6.43, "shortest_contact_between_layers_Å": 3.14}, "ground_state": {"method": "r²SCAN+rVV10", "program": "dft", "energy_above_hull_meV_per_atom": 123, "magnetic_order": "none"}, "notes_on_the_results": {"notes": ["As the free layer relaxes it breaks or forms bonds (Ge–Ge goes from 3.72 to 2.64 Å), so it's no longer the crystal's layer. So the relaxed layer's figures are unreliable, and none is given as a value. Its structure is given as its runs left it.", "The layer changes its shape when it's freed, with atoms moving by up to 1.2 Å.", "Where the edges lie is less sure than the gap, since other valleys may come close.", "The layer's gap in HSE06 isn't given, since that is set up only for a layer with a gap of its own whose two faces' vacuum levels differ by under 0.5 eV.", "The shortest contact between the crystal's layers is Ge–S, which may be partly a chemical bond, unlike those in the van der Waals crystals of our tests."]}, "run_times": {"this_property": ["r²SCAN+rVV10 single point, 6 runs (22 atoms, 40 k-points): 13 to 18 s each on 16 vCPUs (AMD EPYC), summing to 90 s.", "r²SCAN+rVV10 single point, 2 runs (22 atoms, 8 k-points, cell with vacuum): 40 to 55 s each on 4 vCPUs (AMD EPYC).", "r²SCAN+rVV10 relaxation in a fixed cell, 7 runs (22 atoms, 8 k-points, cell with vacuum): from 26 s (7 steps) to 60 s (20 steps) on 16 vCPUs (AMD EPYC), summing to 4.0 min.", "r²SCAN+rVV10 single point with band energies, 2 runs (22 atoms, 8 k-points, cell with vacuum): 25 s (bands at 10 k-points) and 38 s (bands at 28 k-points) on 16 vCPUs (AMD EPYC).", "Together these used 1.9 vCPU-hours."]}}